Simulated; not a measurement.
{"film": "amorphous In–Ga–Zn oxide (In:Ga:Zn = 1:1:2)", "defect": "one H in an oxygen vacancy", "method": "Plane-wave PAW DFT in VASP 6.6.1, with the potentials In_d, Ga_d_GW, Zn, O and H, at 450 eV, in a periodic amorphous cell of about 72 metal atoms, made self-consistent at the one k-point (¼, ¼, ¼). Each run begins with a rough one in PBEsol, which in a charged cell gives a BRMIX warning, as it starts from neutral atoms. Every run is a single point at a structure that r²SCAN relaxed in our DFT code, in a cell that a learned potential had quenched. A defect's structure is a minimum from a search about one site. It needn't be the lowest there, nor its charge the stable one. The cell has one defect for about 100 O, and a uniform background cancels any charge. Its O are matched to the perfect film's by the least movement, which also names any vacant site, and a distance from the defect is from the nearest of that site and its H. r²SCAN and LAK are meta-GGAs, and HSE06 is a screened hybrid. A shift is a core electron's binding energy, as XPS sees it, less its element's mean in the perfect cell. An initial-state shift has no hole, and is that of the depth of r²SCAN's 1s level, for the metals too. A shift with the hole comes from the cost in total energy of taking an electron from one atom's O 1s, In 3d, Ga 2p or Zn 2p shell and out of the cell, while the valence electrons relax, without spin, and the atoms and the other core electrons are held. That cost less the 1s level's depth is set against its mean over eight O, or two atoms of that metal, drawn at random from the perfect cell, and the difference is added to the initial-state shift. A defect's cell is aligned with the perfect one on the levels of the half of the atoms that lie furthest from the defect. The atoms described are any hydroxyl's O, the nearest metal to any H on metal and, where electrons are trapped, the nearby metal or pair of metals whose spheres gain most s electrons in r²SCAN. Beside an H, those must also match the metals that hold the electrons in our DFT code. If that leaves no O or no metal, the most changed one is added, which is that within 4 Å whose 1s level the defect moves most, up or down. In, Ga and Zn count as bonded to O within 2.65, 2.35 and 2.5 Å, and to H within 2.45, 2.2 and 2.25, and H to O within 1.3.", "film's_making": "The film is modelled by 8 cubic, periodic and stoichiometric cells of 162 atoms, with no surface and no hydrogen of their own. A learned potential cooled each from a melt, at 30 K/ps from 1,900 to 700 K, at no pressure. Most compositions were cooled more slowly, but those like this one then tend to crystallise. r²SCAN relaxed the cells to zero pressure, though a cube keeps a shear stress of about 1 GPa, and aged them: it put a vacancy (neutral, and +2) or a proton at each O, or a hydride beside each metal atom, relaxed, undid that and relaxed again, and kept any form that was over 0.04 eV lower with no O–O or metal–metal bond. A wider search can still find lower ones. A sputtered or ALD film isn't made so, and its structure may differ.", "known_errors": "An initial-state shift can have the wrong sign beside a defect: in our first 450 or so defects, r²SCAN's hole added 0.4 to 1.0 eV at a hydroxyl, and took 0.3 to 1.0 eV from a metal with trapped electrons, 0.2 ± 0.1 from a hydride's metal and 0.1 ± 0.2 from an O beside a vacancy. Beside a charged defect that was alone, with no free carriers, the shifts would be roughly 0.2 eV higher for each positive charge and lower for each negative one, which can be 100% of them, and that isn't added. The few drawn atoms leave the zero of the shifts with a hole unsure by about 0.04 eV, or 8% of a shift of 0.5 eV. In five defects' cells, a cutoff of 600 eV or four k-points moved r²SCAN's shifts by at most 0.01 eV, or 2% of their mean size. Between gases, such shifts were within about 5% of those of PySCF with all electrons, though each metal had only two or three gases. No larger cell was tried, and no second code has repeated a film.", "lab_check": "Against hydroxyls' measured O 1s shifts in eight crystalline hydroxides and oxyhydroxides, r²SCAN's were 14% (0.16 eV) off on average, mostly too small, which passes our bar of 25%. LAK's and HSE06's were 12% off. In amorphous InGaZnO₄, ZnGa₂O₄ and ZnAl₂O₄, seven separations of O 1s from a metal's line, less the same in that metal's own oxide, were 92% (0.23 eV) off in r²SCAN, which misses that bar, though the sources themselves scatter by 0.1 to 0.3 eV. The shifts of metal–metal bonds in GaSe and InSe had the right sign and were 33% too small, but are too few for a test. No shift at a vacancy or a hydride was checked.", "series": "XPS shifts: single H atoms in oxygen vacancies in amorphous In–Ga–Zn oxide (In:Ga:Zn = 1:1:2)", "cell": {"name": "cell 1, site 132", "atoms_with_no_defect": "In18 Ga18 Zn36 O90", "side_Å": 12.81, "film's_density_g/cm³": 5.67}, "charge": "+1", "hydrogen_is": "H on metal", "metals_about_the_vacant_site_in_the_perfect_film": "Ga2Zn", "atoms_within_4_Å_of_the_defect_or_described_below,_by_their_numbers_in_this_cell,_xyz_in_Å": "the vacant site: -0.17 -0.09 0.09; H 161: 0.00 0.00 0.00; Ga 18: 0.08 1.57 -0.34; Ga 22: 1.16 -1.39 -0.09; Zn 64: -1.87 -1.08 0.58; O 101: -0.45 -2.43 -0.03; O 95: -1.63 -0.10 2.24; O 151: 1.42 -1.52 1.79; O 141: 1.71 1.76 -1.22; O 158: 1.21 -1.52 -2.04; O 74: -2.94 0.21 -0.54; O 113: 0.07 2.63 1.11; O 127: 2.90 -0.58 -0.25; O 123: -1.06 2.31 -1.59; In 14: 0.39 -0.41 3.21; Zn 63: 2.44 0.10 -2.09; Zn 51: -2.55 -0.25 -2.29; In 3: -1.51 2.20 2.42; Zn 68: -2.85 2.24 -0.72; O 147: 0.02 1.52 3.75", "atoms": [{"line": "O 1s of atom 101", "is": "the most changed O within 4 Å", "neighbours_(and_how_many_O_each_metal_has)": "Ga at 1.92 Å (4 O), Zn at 1.99 Å (4 O), Zn at 2.06 Å (4 O), In at 2.28 Å (6 O)", "from_the_defect_Å": 2.36, "in_the_perfect_film": "Ga at 1.88 Å (5 O), Zn at 1.92 Å (4 O), In at 2.10 Å (5 O)", "moved_from_there_Å": 0.39, "initial-state_shift_in_r²SCAN_eV": 0.57, "of_which_the_change_from_the_perfect_film_eV": 0.87, "shift_with_the_hole_eV": {"r²SCAN": 0.35, "LAK": 0.36, "HSE06": 0.39}}, {"line": "Ga 2p of atom 18", "is": "the nearest metal to an H on metal", "neighbours": "O at 1.80, 1.84 and 1.86 Å; H at 1.60 Å; nearest metal In at 2.83 Å", "from_the_defect_Å": 1.6, "in_the_perfect_film": "O at 1.79, 1.81, 1.86 and 1.87 Å; nearest metal In at 2.81 Å", "moved_from_there_Å": 0.09, "initial-state_shift_in_r²SCAN_eV": 0.39, "of_which_the_change_from_the_perfect_film_eV": 0.67, "shift_with_the_hole_eV": {"r²SCAN": 0.18, "LAK": 0.17, "HSE06": 0.18}}], "other_atoms_within_4_Å": {"columns": "the atom (and its neighbours), its distance from the defect in Å, its initial-state shift in r²SCAN, and the change in that from the perfect film, in eV", "rows": ["Ga 22 (4 O and 1 H, was 5 O) 1.82 0.84 1.05", "Zn 64 (4 O and 1 H, was 4 O) 2.03 0.35 0.45", "O 95 (In2Zn2) 2.60 0.07 0.25", "O 151 (InGa2) 2.73 0.29 0.38", "O 141 (InGaZn2) 2.74 0.36 0.10", "O 158 (GaZn3) 2.82 0.31 0.39", "O 74 (InZn3) 2.85 0.28 0.18", "O 113 (InGaZn) 2.86 -0.13 0.21", "O 127 (Ga2Zn) 2.97 0.03 0.26", "O 123 (InGaZn) 3.00 -0.05 0.14", "In 14 (5 O) 3.18 0.05 0.00", "Zn 63 (4 O) 3.21 0.17 0.18", "Zn 51 (3 O) 3.37 0.77 -0.04", "In 3 (6 O) 3.53 -0.27 0.01", "Zn 68 (4 O) 3.64 -0.04 0.07", "O 147 (In2Zn2) 4.00 -0.24 -0.02"]}, "initial-state_shifts_in_r²SCAN_of_the_cell's_89_O": {"mean_change_from_the_perfect_film_of_the_10_within_4_Å_eV": 0.28, "greatest_eV": {"here": 0.81, "at_the_same_sites_in_the_perfect_film": 0.79}, "number_over_+0.8_eV": {"here": 1, "at_the_same_sites_in_the_perfect_film": 0}}, "rough_addition_to_the_shifts_beside_the_defect_if_it_were_alone,_with_no_background_or_free_carriers,_as_a_point_charge_in_the_film's_calculated_static_permittivity_eV": 0.23, "mean_seconds_for_one_hole_on_16_vCPUs,_with_the_last_two_starting_from_r²SCAN's_orbitals": {"the start in PBEsol": 236, "r²SCAN": 340, "LAK": 374, "HSE06": 2428}, "run_times": ["r²SCAN ground state, with core levels and field gradients, in VASP, 2 runs (162 atoms): 581 to 825 s each on 16 vCPUs (AMD EPYC, Intel Xeon).", "single points with a core hole in r²SCAN, then LAK, then HSE06, in VASP, 2 runs (162 atoms): 3,169 to 3,590 s each on 16 vCPUs (Intel Xeon).", "LAK ground state, with core levels and field gradients, in VASP (162 atoms): 942 s on 16 vCPUs (Intel Xeon).", "HSE06 ground state, with core levels and field gradients, in VASP (162 atoms): 2,573 s on 16 vCPUs (Intel Xeon)."]}